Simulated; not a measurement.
{"formula": "LiAcNp2N4", "space_group": "Cmcm", "property": "magnetic ground state among collinear orders", "method": {"name": "r²SCAN", "program": "dft", "known_error": "On compounds of Ce, Yb and the actinides in our tests, it told rightly whether a magnet has a net moment or is an antiferromagnet in 29 of 41, and gave moments to 30 of 43 that have no magnetic order."}, "notes": ["The moments are spins alone, and a site's is that within a sphere whose radius is about 0.4 of its atom's shortest bond.", "A label such as N1 counts that element's sites, in the structure's order.", "The values with spin–orbit coupling rest on a further run, with no atom moved and the spins started along c. All the others leave it out. A small change in an actinide's spin doesn't show that the coupling matters little.", "A partly filled 5f shell has several states in r²SCAN, and a calculation can end in one that is up to 0.1 eV per atom above the lowest, with another gap and another ranking of the magnetic orders. In our tests, r²SCAN's volumes for metals with moments on uranium, plutonium or americium ran from 6% too small to 15% too large.", "The moments on neptunium are the spins alone, without the orbital moment, which opposes the spin and is usually as large or larger. The real moments on neptunium, and their order, may be quite different, and in many such metals they vanish.", "The fillings of the 5f orbitals in these states weren't compared, so some of the difference between them may not be a coupling of the spins.", "DFT can miss strong correlation in the 5f bands of neptunium, so the real states at the Fermi level may be quite different.", "r²SCAN can give a metal moments that are too large, or that the real one lacks, and can choose the wrong order."], "caution": "Some of these results are doubtful; see the notes after them.", "values": {"magnetic_order": "antiferromagnetic", "kind_of_order_is_decided_in_this_method": true, "net_moment_μB_per_formula_unit": 0.0, "site_moments_μB": {"Np": [2.54, -2.54], "N1": [0.1, -0.1], "N2": [0.09, -0.09]}, "with_spin_orbit": {"sizes_of_spin_moments_μB": {"Np": 2.37}}, "without_it_on_the_same_k_points": {"sizes_of_spin_moments_μB": {"Np": 2.54}}, "list_of_orders": [{"order": "the ground state's order (spins opposed in none of the Np–Np pairs at 3.33 Å, all at 3.53 Å, none at 3.58 Å, none at 4.41 Å and none at 4.89 Å)", "energy_meV_per_magnetic_atom": -45}, {"order": "spins opposed in all of the Np–Np pairs at 3.33 Å, half at 3.53 Å, all at 3.58 Å, none at 4.41 Å and none at 4.89 Å", "energy_meV_per_magnetic_atom": -37}, {"order": "spins opposed in none of the Np–Np pairs at 3.33 Å, half at 3.53 Å, all at 3.58 Å, none at 4.41 Å and all at 4.89 Å", "energy_meV_per_magnetic_atom": -36}, {"order": "spins opposed in none of the Np–Np pairs at 3.33 Å, half at 3.53 Å, all at 3.58 Å, all at 4.41 Å and all at 4.89 Å", "energy_meV_per_magnetic_atom": -35}, {"order": "parallel spins", "energy_meV_per_magnetic_atom": 0}]}, "structure": {"cell": {"a": 3.578, "b": 11.611, "c": 11.487}, "sites": [["Li", "4c", 0, 0.1673, 0.25], ["Ac", "4c", 0, 0.8957, 0.25], ["Np", "8f", 0, 0.3683, 0.5583], ["N", "4a", 0, 0, 0], ["N", "4c", 0, 0.5674, 0.25], ["N", "8f", 0, 0.2635, 0.1079]], "relaxed_in": "r²SCAN", "starting_structure": "a calculated one from the Alexandria database"}, "ground_state": {"method": "r²SCAN", "program": "dft", "energy_above_hull_meV_per_atom": 0}, "notes_on_the_results": {"notes": ["By their coarse meshes of k-points, the list's energies can be several meV off.", "Spins are parallel out to 3.34 Å, and opposed in all of the Np–Np pairs at 3.54 Å and in none at 3.58 Å. The spins form alternating (100) layers, 1.8 Å apart. The pairs that N bridges at over 140° are Np–N–Np at 4.40 Å (142°) and 4.89 Å (180°), all parallel.", "This is the lowest state found from 14 collinear starts. The list's distances and energies, per Np, are from rougher runs with fewer k-points, on the structure relaxed from parallel spins. With the two compared states relaxed and with the full k-points, this state lies 46 meV per Np below parallel spins. The list leaves out further states, from −35 up.", "The ground state's bands, in r²SCAN, touch or overlap only slightly, and that functional can close a real gap.", "Spin–orbit coupling takes the ground state's density of states at the Fermi level from 0.10 to 0.13 per eV per atom."]}}